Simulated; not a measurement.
{"formula": "NbW2Mo8", "space_group": "C2/m", "property": "plasma frequency and Fermi velocity", "method": {"name": "r²SCAN", "program": "The DFT code and BoltzTraP2 26.3.1", "known_error": "In our tests on 28 metals, its plasma frequencies missed the measured ones by 13% in the median and were mostly too high, most of all in the magnets Fe and FeSn, at 1.7 and 2.6 times the measured."}, "notes": ["The sums over the Fermi surface are at 300 K, without spin–orbit coupling. The plasma frequency is Drude's, unscreened. All electrons are taken to have one mean free path λ, which isn't calculated. Correlations that make electrons heavier are left out."], "caution": "Some of these results are doubtful; see the notes after them.", "values": {"plasma_frequency_eV": 6.83, "rms_fermi_velocity_1e5_m_per_s": 7.87, "resistivity_times_mean_free_path_1e-16_ohm_m2": 8.76, "lowest_plasma_frequency_eV": 6.58, "highest_plasma_frequency_eV": 7.09, "resistivity_times_mean_free_path_along_best_axis_1e-16_ohm_m2": 8.42, "resistivity_times_mean_free_path_along_worst_axis_1e-16_ohm_m2": 9.19}, "structure": {"cell": {"a": 13.054, "b": 4.479, "c": 6.897, "beta": 120.03}, "sites": [["Nb", "2a", 0, 0, 0], ["W", "4i", 0.2722, 0, 0.364], ["Mo", "4i", 0.091, 0, 0.4557], ["Mo", "4i", 0.1829, 0, 0.9075], ["Mo", "4i", 0.3621, 0, 0.8171], ["Mo", "4i", 0.4549, 0, 0.2743]], "relaxed_in": "r²SCAN", "starting_structure": "a calculated one from the Alexandria database"}, "ground_state": {"method": "r²SCAN", "program": "dft", "energy_above_hull_meV_per_atom": 4, "magnetic_order": "none"}, "notes_on_the_results": {"notes": ["The plasma frequency is 7.09 eV along b, 6.82 at 12° from the normal to the bc plane and 6.58 at 12° from c, with a root mean square of 6.83. On their own k-mesh, these sums have 0.46 states per eV and atom at the Fermi level.", "The resistivity times λ is 8.42 × 10⁻¹⁶ Ω m² along b, 8.70 at 10° from the normal to the bc plane and 9.19 at 10° from c, with a harmonic mean of 8.76.", "A check of the slopes at some points suggests that the interpolation makes the plasma frequency about 4% too low."]}, "run_times": {"this_property": ["r²SCAN single point with band energies, 32 runs (11 atoms, 270 k-points): from 13 s (bands at 137 k-points) to 40 s (bands at 1,114 k-points) on 16 vCPUs, summing to 15 min.", "BoltzTraP2, band interpolation and Boltzmann transport, 4 runs (11 atoms, 7 bands): from 9 s (338 irreducible k-points) to 38 s (2,496 irreducible k-points) on 4 vCPUs (AMD EPYC), summing to 71 s.", "BoltzTraP2, band interpolation and Boltzmann transport, 2 runs (11 atoms, 7 bands): 2.2 min (7,454 irreducible k-points) and 16 min (15,594 irreducible k-points) on 32 vCPUs.", "Together these used 14 vCPU-hours."]}}